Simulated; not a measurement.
{"formula": "Mo4GaSnC2", "space_group": "P-6m2", "property": "electric field gradients and quadrupole couplings", "method": {"name": "r²SCAN", "program": "dft", "known_error": "In our tests on 74 crystals, 83 quadrupole couplings of various elements lay typically 10% from the measured ones, and within 25% four times in five, though small ones can be far off."}, "notes": ["The gradients are for atoms at rest. Vzz is the tensor's principal value of largest size. A coupling is the size of eQVzz/h, for the isotope's tabulated quadrupole moment Q (Stone, IAEA, INDC(NDS)-0833, 2021). A site's number counts its element's sites in the structure's order.", "Spin–orbit coupling is left out, which can move the gradients at and beside Sn. In our tests it moved some heavy elements' by next to nothing, and Bi's in Bi₂Se₃ by over half.", "The remaining notes are on the crystal's structure and ground state.", "r²SCAN puts grey tin, the reference for Sn, about 0.1 eV per atom too far below white tin, the metal (against the real difference in Mehl et al., arXiv:2010.07168). So a metal's formation energy can be about 0.1 eV too high for each Sn atom, as our fit to measured intermetallics also finds, with a wide scatter. That changes its energy above the hull only where elemental Sn is a competing phase."], "values": {"sites": {"Mo1": {"Vzz_1e21_V_per_m2": -0.99, "asymmetry": 0.0, "isotope": "95Mo", "quadrupole_coupling_size_MHz": 0.525, "highest_NQR_line_MHz": 0.157}, "Mo2": {"Vzz_1e21_V_per_m2": 0.26, "asymmetry": 0.0, "isotope": "95Mo", "quadrupole_coupling_size_MHz": 0.139, "highest_NQR_line_MHz": 0.042}, "Ga": {"Vzz_1e21_V_per_m2": -11.7, "asymmetry": 0.0, "Vzz_axis": "along c", "isotope": "69Ga", "quadrupole_coupling_size_MHz": 48.3, "highest_NQR_line_MHz": 24.2}, "Sn": {"Vzz_1e21_V_per_m2": -25.9, "asymmetry": 0.0}, "C": {"Vzz_1e21_V_per_m2": 0.21, "asymmetry": 0.0}}}, "structure": {"cell": {"a": 3.141, "c": 13.111}, "sites": [["Mo", "2g", 0, 0, 0.3243], ["Mo", "2h", "1/3", "2/3", 0.1552], ["Ga", "1a", 0, 0, 0], ["Sn", "1d", "1/3", "2/3", 0.5], ["C", "2i", "2/3", "1/3", 0.2414]], "relaxed_in": "r²SCAN", "starting_structure": "a calculated one from the Open Quantum Materials Database"}, "ground_state": {"method": "r²SCAN", "program": "dft", "energy_above_hull_meV_per_atom": 110, "magnetic_order": "none"}, "notes_on_the_results": {"notes": ["By Löwdin's projections, Ga's p orbital along the axis of Vzz holds 0.93 electrons, and the two across it 0.64 each on average. These counts move charge from anions to cations, so they compare only between sites with like neighbours, and to about 0.03 electron. In our tests such counts followed large changes of a gradient, but not always those of about 10%.", "At Mo1, Mo2, Sn and C, a coarser mesh of k-points may change the gradient by up to a quarter, or by 0.04 × 10²¹ V/m² where it is small."]}, "run_times": {"this_property": ["r²SCAN single point with electric field gradients (8 atoms, 4,732 k-points): 23 s on 16 vCPUs (Intel Xeon).", "r²SCAN single point with electric field gradients (8 atoms, 2,000 k-points): 32 s on 4 vCPUs (Intel Xeon).", "r²SCAN single point (8 atoms, 1,024 k-points): 38 s on 4 vCPUs (Intel Xeon).", "Together these used 11 vCPU-minutes."]}}